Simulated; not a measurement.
{"formula": "Mn2P5O16", "space_group": "P2/c", "property": "relaxed structure and formation energy", "method": {"name": "r²SCAN+U (U = 1.7 eV on Mn)", "program": "dft", "known_error": "On oxides and halides with a U in our tests, it missed measured formation enthalpies by 0.03 eV per atom and volumes by 1% on average. Its competing phases and elements may have used one too. Put on one zero, their energies agreed within 0.13 meV per atom in nine of ten, but about one magnetic run in fifty ended in another state."}, "notes": ["A learned potential took the relaxation's first steps, and DFT finished it. No distortion of lower symmetry was looked for, except any that an order of spins or orbitals brings, so the crystal may be unstable against one.", "The hull is built from a list of measured and predicted phases of these elements, in the same method. Most of those were relaxed by a learned potential and then loosely by DFT, which in a few left the potential's cell as it was.", "The energies of the metals with a U, and of O₂, F₂ and Cl₂, each have a shift that is fitted to measured formation enthalpies.", "A label such as P1 counts that element's sites, in the structure's order.", "The formation energy is relative to Mn's fitted energy, black P (measured enthalpies usually start from red P or else from white P, which lies higher) and O₂'s fitted energy.", "Our list of phases has no other structure of this formula, so none was compared.", "The relaxed crystal is itself among the listed phases, one from the Materials Project.", "In our tests on oxides, the gap in r²SCAN with a U missed measured ones by 0.5 eV on average, and was about as often too wide as too narrow.", "r²SCAN+U can choose the wrong magnetic order, or give one to a crystal that really has none."], "caution": "Some of these results are doubtful; see the notes after them.", "values": {"formation_energy_eV_per_atom": -2.291, "energy_above_hull_meV_per_atom": 14, "band_gap_eV": 0.18, "gap_is_direct": true, "least_direct_gap_eV": 0.18, "density_g_per_cm3": 2.82, "volume_Å3_per_atom": 13.31, "magnetic_order": "ferromagnetic", "kind_of_order_is_decided_in_this_method": false, "net_moment_μB_per_formula_unit": 7.0, "dimensions_of_bonding": 3, "is_polar": false, "nearest_neighbours_Å": {"P–O": 1.49, "Mn–O": 1.87}, "neighbours": {"Mn": "6 O at 1.87 to 2.01 Å [MnO₆ octahedron, angles 85 to 93°]", "P1, P2 and P3": "4 O at 1.49 to 1.62 Å", "O1, O2, O3, O6, O7 and O8": "1 P at 1.49 to 1.52 Å and 1 Mn at 1.87 to 2.01 Å (P–O–Mn 131 to 139°)", "O4 and O5": "2 P at 1.56 to 1.62 Å (133 to 135° apart)"}, "lowest_mixture_of_other_formulas": [{"formula": "MnP3O9", "space_group": "Pccn", "share_of_atoms": 0.565, "formation_energy_eV_per_atom": -2.347, "structure_is_from": "the Materials Project"}, {"formula": "MnP2O7", "space_group": "P-1", "share_of_atoms": 0.435, "formation_energy_eV_per_atom": -2.249, "structure_is_from": "the Materials Project"}], "energy_above_that_mixture_meV_per_atom": 14}, "structure": {"cell": {"a": 4.918, "b": 6.61, "c": 18.838, "beta": 90.14}, "sites": [["Mn", "4g", 0.2508, 0.1768, 0.4068], ["P", "2e", 0, 0.2518, 0.25], ["P", "4g", 0.2399, 0.1272, 0.5762], ["P", "4g", 0.2628, 0.4561, 0.1312], ["O", "4g", 0.0538, 0.0558, 0.9298], ["O", "4g", 0.0662, 0.3514, 0.0828], ["O", "4g", 0.1467, 0.131, 0.3048], ["O", "4g", 0.2052, 0.4039, 0.2124], ["O", "4g", 0.2191, 0.3099, 0.6334], ["O", "4g", 0.3478, 0.2168, 0.5084], ["O", "4g", 0.4242, 0.0247, 0.1126], ["O", "4g", 0.44, 0.4193, 0.3827]], "relaxed_in": "r²SCAN+U (U = 1.7 eV on Mn)", "before_relaxation": {"source": "a calculated one from the Materials Project", "space_group": "P2/c", "cell": {"a": 4.985, "b": 6.692, "c": 19.077, "beta": 90.1}, "sites": [["Mn", "4g", 0.2532, 0.1771, 0.4061], ["P", "2e", 0, 0.2564, 0.25], ["P", "4g", 0.2405, 0.1257, 0.576], ["P", "4g", 0.2576, 0.4571, 0.1307], ["O", "4g", 0.051, 0.0521, 0.9282], ["O", "4g", 0.0578, 0.3538, 0.0835], ["O", "4g", 0.15, 0.1378, 0.3042], ["O", "4g", 0.2026, 0.4092, 0.212], ["O", "4g", 0.2185, 0.3091, 0.6324], ["O", "4g", 0.343, 0.2131, 0.5077], ["O", "4g", 0.4278, 0.0227, 0.1125], ["O", "4g", 0.4482, 0.418, 0.3843]]}}, "notes_on_the_results": {"notes": ["Through its 6 O, Mn shares corners with 6 P. Through their 4 O, P1 and P3 each share corners with 2 Mn and 2 P (P–O–P 133 to 135°). Through its 4 O, P2 shares corners with 3 Mn and 1 P (P–O–P 135°).", "The magnetic order is undecided, since the lowest states are too close to rank with confidence.", "The gap depends on the order: in r²SCAN+U and on the same k-points, another state, with opposed spins and no net moment, has a gap that is 0.05 eV wider.", "Occupations of the d shells' natural orbitals, out of 1 for each spin, with U = 1.7 eV on Mn: Mn, majority 0.99 × 3, 0.75, 0.43 and minority 0.26, 0.20, 0.09 × 2, 0.08.", "The electrons with a U may settle in several states, and this is the lowest that a search found in this cell.", "The band gap is direct, at Γ. Both edges of the gap belong to the majority spin."]}, "run_times": {"relaxation_and_ground_state": ["The learned potential PET-OMat, first guess at the structure, which DFT may not use (46 atoms): 12 s on 4 vCPUs (AMD EPYC).", "r²SCAN+U single point, 28 runs (spin-polarised): from 12 s (46 atoms, 12 k-points, light settings) to 91 s (92 atoms, 32 k-points) on 16 vCPUs (AMD EPYC), summing to 16 min.", "r²SCAN+U search for the lowest filling of the orbitals, 2 runs (46 atoms, 9 k-points, spin-polarised, light settings): 16 s to 2.5 min each on 16 vCPUs (AMD EPYC).", "r²SCAN+U relaxation (46 atoms, 40 k-points, spin-polarised, 8 steps): 59 s on 16 vCPUs (AMD EPYC).", "r²SCAN+U single point with band energies, 2 runs (46 atoms, 64 k-points, spin-polarised): 37 s (bands at 5 k-points) and 1.9 min (bands at 64 k-points) on 16 vCPUs (AMD EPYC).", "Together these used 6.0 vCPU-hours."]}}